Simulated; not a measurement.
{"formula": "La3Ir2Ga4", "space_group": "C2/m", "property": "Bader charges", "method": {"name": "r²SCAN, with Bader's analysis of the density", "program": "our DFT code", "known_error": "In our tests on over 100 crystals, our DFT code's and VASP's mean charges of an element differed by 0.01 e in the median, and by about 0.3 e at most, in perchlorates, where our DFT code's match a calculation with all the electrons."}, "notes": ["Sites are numbered by element in the order of the structure's list, and are given only where an element's atoms differ by 0.05 e or more.", "A Bader charge is not an oxidation state: in a salt it's usually smaller, and in an alloy it also counts how the atoms share the space.", "Our own script averages the atoms' charges, and gives any maximum of the density on a bond between two like atoms of a non-metal or metalloid to those atoms.", "Electrons between the atoms, as in an electride, count as an atom's unless the density has a maximum there.", "The values leave out spin–orbit coupling."], "structure": {"cell": {"a": 10.766, "b": 4.572, "c": 8.424, "beta": 103.03}, "sites": [["La", "2a", 0, 0, 0], ["La", "4i", 0.3877, 0, 0.2997], ["Ir", "4i", 0.3118, 0, 0.6316], ["Ga", "4i", 0.1075, 0, 0.4113], ["Ga", "4i", 0.2819, 0, 0.9159]], "relaxed_in": "r²SCAN", "starting_structure": "a calculated one from the Alexandria database"}, "values": {"mean_charges_e": {"La": 1.39, "Ir": -1.41, "Ga": -0.34}, "charges_of_unlike_sites_e": {"La1": 1.3, "La2": 1.44, "Ga1": -0.04, "Ga2": -0.65}, "mean_basin_volumes_Å3": {"La": 23.1, "Ir": 25.2, "Ga": 20.5}}, "ground_state": {"method": "r²SCAN", "program": "our DFT code", "energy_above_hull_meV_per_atom": 75, "magnetic_order": "none"}, "run_times": {"this_property": ["Our DFT code, r²SCAN single point with Bader charges (9 atoms, 480 k-points): 10 s on 16 vCPUs (AMD EPYC)."]}}